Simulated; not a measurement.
{"formula": "UTe2Br", "space_group": "C2/m", "property": "Bader charges", "method": {"name": "r²SCAN+rVV10, with Bader's analysis of the density", "program": "our DFT code", "known_error": "In our tests on over 100 crystals, our DFT code's and VASP's mean charges of an element differed by 0.01 e in the median, and by about 0.3 e at most, in perchlorates, where our DFT code's match a calculation with all the electrons."}, "notes": ["Sites are numbered by element in the order of the structure's list, and are given only where an element's atoms differ by 0.05 e or more.", "A Bader charge is not an oxidation state: in a salt it's usually smaller, and in an alloy it also counts how the atoms share the space.", "Our own script averages the atoms' charges, and gives any maximum of the density on a bond between two like atoms of a non-metal or metalloid to those atoms.", "Electrons between the atoms, as in an electride, count as an atom's unless the density has a maximum there.", "The values leave out spin–orbit coupling.", "The remaining notes are on the crystal's structure and ground state.", "A partly filled 5f shell has several states in r²SCAN, and a calculation can end in one that is up to 0.1 eV per atom above the lowest, with another gap and another ranking of the magnetic orders. In our tests, r²SCAN's volumes for metals with moments on uranium ran from 4% too small to 7% too large. An order of the 5f electrons can distort a crystal far more here than it really does: in our tests it strained a cubic one by 3.5%.", "DFT can miss strong correlation in the 5f bands of uranium, so the real states at the Fermi level may be quite different.", "r²SCAN+rVV10 can give a metal moments that are too large, or that the real one lacks, and can choose the wrong order."], "caution": "The crystal's structure or ground state is in some doubt; see the notes after the results.", "values": {"mean_charges_e": {"U": 1.77, "Te": -0.58, "Br": -0.61}, "charges_of_unlike_sites_e": {"Te1": -0.69, "Te2": -0.46}, "mean_basin_volumes_Å3": {"U": 21.1, "Te": 37.6, "Br": 34.2}}, "structure": {"cell": {"a": 13.762, "b": 3.966, "c": 9.58, "beta": 93.76}, "sites": [["U", "4i", 0.2292, 0, 0.2729], ["Te", "4i", 0.1375, 0, 0.5658], ["Te", "4i", 0.1685, 0, 0.922], ["Br", "4i", 0.4228, 0, 0.7654]], "relaxed_in": "r²SCAN+rVV10", "starting_structure": "a calculated one from the Alexandria database"}, "ground_state": {"method": "r²SCAN+rVV10", "program": "our DFT code", "energy_above_hull_meV_per_atom": 145, "magnetic_order": "antiferromagnetic"}, "notes_on_the_results": {"notes": ["The remaining notes are on the crystal's structure and ground state.", "The crystal's relaxation began in space group Cmcm with 8 atoms in the primitive cell, and didn't keep that symmetry.", "The ground state's moments on uranium are the spins alone, without the orbital moments that spin–orbit coupling brings. The real moments on uranium, and their order, may be quite different, and in many such metals they vanish."]}, "run_times": {"this_property": ["Our DFT code, r²SCAN+rVV10 single point with Bader charges (16 atoms, 192 k-points, spin-polarised): 2.9 min on 16 vCPUs (Intel Xeon)."]}}